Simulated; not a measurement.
{"formula": "La6SbP3S2", "space_group": "C2/m", "property": "orbital make-up of the electronic states", "method": {"name": "r²SCAN+rVV10, with Löwdin's projections of the states", "program": "our DFT code", "known_error": "In our tests on 61 crystals, our DFT code and VASP agreed within 0.05 eV on a centre and 1 point on a share nine times in ten, but another choice of orbitals often changes a share by 10 to 60% of itself, and typically moves a centre by 0.1 eV, or by 0.3 for an early metal's d and 0.7 for a metal's p."}, "notes": ["Our DFT code projects the states on free atoms' orbitals, made orthogonal by Löwdin's method, and our own script averages over energy, so counts and shares are approximate.", "A shell's centre is the mean energy of the middle 80% of its filled states, over all its element's atoms, and its marks are the means around their 10% and 90% points. Its count includes its share of the bonds, so a formally empty shell has one too.", "Energies are from the Fermi level, and states are counted down to −12 eV, or −17 for La 5d, Sb 5s, Sb 5p, P 3p and S 3p. A shell may have gaps between its marks, so its centre is a mean and needn't be a level. Weight in a distant band can pull a mark far out, and the centre too.", "Densities of states are of both spins, and are converged to about 5%, except beside narrow peaks and in dips. Those at the Fermi level are averaged over about 0.1 eV, so beside a steep edge they take in its tail.", "The rest of the states lies in shells that aren't named, such as most elements' outer s, or in no orbital, as between the atoms. Most metals' empty p shells aren't projected on, so their neighbours' counts and shares take in part of that weight.", "The d shell of La is wide enough to take in part of the neighbours' states, so its weight in the filled states and at the Fermi level can be too high.", "The f shell of La is empty in the free atom, so its count is mixed in from other states, and its weight in the filled states and at the Fermi level depends much on the projection.", "These states are calculated without spin–orbit coupling, which would split Sb 5p."], "values": {"filled_shells": {"La 5d": {"electrons_per_atom": 2.0, "centre_eV": null, "lower_mark_eV": null, "upper_mark_eV": -0.7}, "La 4f": {"electrons_per_atom": 0.2, "centre_eV": -2.23, "lower_mark_eV": -5.1, "upper_mark_eV": -0.4}, "Sb 5s": {"electrons_per_atom": 1.4, "centre_eV": -8.9, "lower_mark_eV": -9.2, "upper_mark_eV": -8.4}, "Sb 5p": {"electrons_per_atom": 3.6, "centre_eV": -2.1, "lower_mark_eV": -3.3, "upper_mark_eV": -1.4}, "P 3p": {"electrons_per_atom": 3.8, "centre_eV": -2.52, "lower_mark_eV": -3.3, "upper_mark_eV": -1.9}, "S 3p": {"electrons_per_atom": 4.6, "centre_eV": -4.19, "lower_mark_eV": -4.6, "upper_mark_eV": -3.2}}, "states_at_the_fermi_level_per_eV_per_atom": 0.32, "mean_states_per_eV_per_atom_in_ranges_from_the_fermi_level": {"−1.5 to 0 eV": 0.17, "−0.3 to 0 eV": 0.28, "0 to 0.3 eV": 0.37, "0 to 1.5 eV": 0.65}, "shares_at_the_fermi_level_percent": {"La 5d": 74, "La 4f": 11, "P 3p": 5, "Sb 5p": 3, "S 3p": 2, "the rest": 4}, "states_at_the_fermi_level_per_eV_per_atom_of_its_element": {"La 5d": 0.48, "La 4f": 0.071, "Sb 5s": 0.002, "Sb 5p": 0.12, "P 3p": 0.065, "S 3p": 0.049}}, "structure": {"cell": {"a": 18.746, "b": 4.288, "c": 8.617, "beta": 103.66}, "sites": [["La", "4i", 0.1653, 0, 0.5866], ["La", "4i", 0.1724, 0, 0.0821], ["La", "4i", 0.4998, 0, 0.2654], ["Sb", "2a", 0, 0, 0], ["P", "2c", 0, 0, 0.5], ["P", "4i", 0.3337, 0, 0.1699], ["S", "4i", 0.3306, 0, 0.6629]], "relaxed_in": "r²SCAN+rVV10", "starting_structure": "a calculated one from the Alexandria database"}, "ground_state": {"method": "r²SCAN+rVV10", "program": "our DFT code", "energy_above_hull_meV_per_atom": 36, "magnetic_order": "none"}, "notes_on_the_results": {"notes": ["Part of La 5d lies far down, among the s bands, which pull its lower mark down to −8.4 eV, and can pull its centre too, which comes out at −3.06 eV, so neither is given as a value.", "Within 1.5 eV of the Fermi level the density of states, per eV and atom and averaged over about 0.1 eV, is highest (1.22) at the upper end of that range. Within 1.5 eV of the Fermi level it is lowest (0.066) at −0.90 eV."]}, "run_times": {"this_property": ["Our DFT code, r²SCAN+rVV10 single point with density of states (12 atoms, 405 k-points, 2,048-point k-mesh for the density of states): 1.8 min on 16 vCPUs (AMD EPYC)."]}}